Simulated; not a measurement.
{"formula": "CaFe6As4", "space_group": "P-6m2", "property": "plasma frequency and Fermi velocity", "method": {"name": "r²SCAN", "program": "The DFT code and BoltzTraP2 26.3.1", "known_error": "In our tests on 28 metals, its plasma frequencies missed the measured ones by 13% in the median and were mostly too high, most of all in the magnets Fe and FeSn, at 1.7 and 2.6 times the measured."}, "notes": ["BoltzTraP2 interpolated the bands from 516 irreducible k-points. The sums over the Fermi surface are at 300 K, without spin–orbit coupling, averaged over magnetic domains. The plasma frequency is Drude's, unscreened. All electrons are taken to have one mean free path λ, which isn't calculated. Correlations that make electrons heavier are left out.", "These are the figures of the magnetic order that is given, and can change much with that order.", "The remaining notes are on the crystal's structure and ground state.", "r²SCAN puts the magnetic metals Cr, Fe and Co too low in energy beside many of their compounds, so one that has been made can seem unstable, most of all where that element is among its competing phases.", "r²SCAN can give a metal moments that are too large, or that the real one lacks, and can choose the wrong order."], "caution": "The crystal's structure or ground state is in some doubt; see the notes after the results.", "structure": {"cell": {"a": 7.041, "c": 3.886}, "sites": [["Ca", "1a", 0, 0, 0], ["Fe", "3j", 0.5494, 0.4506, 0], ["Fe", "3k", 0.2129, 0.7871, 0.5], ["As", "1c", "1/3", "2/3", 0], ["As", "3k", 0.8205, 0.1795, 0.5]], "relaxed_in": "r²SCAN", "starting_structure": "a calculated one from the Alexandria database"}, "values": {"plasma_frequency_eV": 1.4, "rms_fermi_velocity_1e5_m_per_s": 1.61, "resistivity_times_mean_free_path_1e-16_ohm_m2": 42.4, "lowest_plasma_frequency_eV": 0.91, "highest_plasma_frequency_eV": 2.05, "resistivity_times_mean_free_path_along_best_axis_1e-16_ohm_m2": 20.9, "resistivity_times_mean_free_path_along_worst_axis_1e-16_ohm_m2": 87.4}, "ground_state": {"method": "r²SCAN", "program": "dft", "energy_above_hull_meV_per_atom": 100, "magnetic_order": "antiferromagnetic"}, "notes_on_the_results": {"notes": ["The plasma frequency is 0.91 eV in the ab plane and 2.05 along c, with a root mean square of 1.40. On their own k-mesh, these sums have 0.44 states per eV and atom at the Fermi level.", "The resistivity times λ is 87.4 × 10⁻¹⁶ Ω m² in the ab plane and 20.9 along c, with a harmonic mean of 42.4.", "The remaining notes are on the crystal's structure and ground state.", "In its magnetic order, a distortion strains the crystal by up to 0.5% and shifts atoms by up to 0.04 Å, which is averaged out in the structure that is given."]}, "run_times": {"this_property": ["r²SCAN single point with band energies, 6 runs (22 atoms, 256 k-points, spin-polarised): from 73 s (bands at 69 k-points) to 8.7 min (bands at 258 k-points) on 16 vCPUs, summing to 36 min.", "BoltzTraP2, band interpolation and Boltzmann transport, 3 runs (22 atoms): from 5 s (16 bands, 69 irreducible k-points) to 6 s (18 bands, 184 irreducible k-points) on 4 vCPUs (AMD EPYC), summing to 16 s.", "Together these used 9.5 vCPU-hours."]}}